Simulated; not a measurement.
{"formula": "La4SiO8", "space_group": "Pnma", "property": "point defect", "of": {"defect": "C on O's site", "site": ["O", "4c", 0.3386, 0.25, 0.7605]}, "method": {"name": "HSE06 supercell at one k-point, with the atoms held where r²SCAN left them after a search in PBEsol, and corrected for its size", "program": "VASP 6.6.1, with our DFT code for the band gap and the permittivities, and pydefect 0.10.1 for the correction"}, "notes": ["The remaining notes are on the crystal's structure and ground state.", "The gap in r²SCAN is typically 20 to 30% too narrow, by our tests."], "caution": "Some of these results are doubtful; see the notes after them.", "structure": {"cell": {"a": 18.127, "b": 7.642, "c": 5.795}, "sites": [["La", "4c", 0.0095, 0.25, 0.0124], ["La", "4c", 0.2185, 0.25, 0.0275], ["La", "8d", 0.1053, 0.0085, 0.514], ["Si", "4c", 0.3082, 0.25, 0.4927], ["O", "4c", 0.1166, 0.25, 0.2592], ["O", "4c", 0.1246, 0.25, 0.7688], ["O", "4c", 0.3386, 0.25, 0.7605], ["O", "4c", 0.3764, 0.25, 0.3014], ["O", "8d", 0.0043, 0.5148, 0.26], ["O", "8d", 0.2409, 0.5747, 0.9328]], "relaxed_in": "r²SCAN", "starting_structure": "a guess, made by putting other elements into another crystal's structure, and relaxing or resizing it with learned potentials"}, "values": {"host_band_gap_eV": 5.7, "stable_charges": [4, 3, 2, -1, -2], "further_charges_may_be_stable": true, "transition_levels": [{"charges": "+4/+3", "above_valence_band_eV": 2.45, "below_conduction_band_eV": 3.25}, {"charges": "+3/+2", "above_valence_band_eV": 2.84, "below_conduction_band_eV": 2.86}, {"charges": "+2/-1", "above_valence_band_eV": 2.89, "below_conduction_band_eV": 2.81}, {"charges": "-1/-2", "above_valence_band_eV": 3.55, "below_conduction_band_eV": 2.15}]}, "ground_state": {"method": "r²SCAN", "program": "our DFT code", "energy_above_hull_meV_per_atom": 0, "magnetic_order": "none"}, "notes_on_the_results": {"notes": ["Charges from +4 to −2 were calculated, in a supercell of 104 atoms whose images lie 9.6 Å apart. There, at one mean-value k-point, away from Γ, VASP relaxed 24 defect structures with PBEsol, and then, with r²SCAN, the best at each charge that the defect held. A relaxation stops, often at its first step in the second functional, once it is predicted to gain under 4 meV more in the first or 8 meV in the second, and that gain is counted. One that runs out of steps may have up to 50 meV left. The size correction (after Kumagai and Oba) uses a static permittivity of 15.2 to 19.7 by axis. Of three sites it is on the one that is lowest at a charge of −2, by 0.39 and 1.50 eV in PBEsol. Its other charges were started only there, and on another site its levels may differ. Of the six sites that O has, only three were calculated.", "VASP then ran HSE06 on seven of the defect's structures and on the perfect cell, with the atoms held. Those are the states that were stable in r²SCAN or might become so, and the hybrid hasn't tested any other charge. The valence-band top is the perfect cell's highest level, moved by r²SCAN's step from its k-point to the true top, and the gap of 5.7 eV is HSE06's by our DFT code.", "As the Fermi level rises through the gap, the defect's charge goes from +4 to +3, then +2, then −1, then −2. (+4/+3) lies 2.45 eV above the valence-band top and 3.25 eV below the conduction-band bottom. (+3/+2) lies 2.84 eV above the valence-band top and 2.86 eV below the conduction-band bottom. (+2/−1) lies 2.89 eV above the valence-band top and 2.81 eV below the conduction-band bottom. It takes more than one electron at once (negative U), and there the charge +1 lies 2.56 eV higher and 0 lies 0.08 eV higher. (−1/−2) lies 3.55 eV above the valence-band top and 2.15 eV below the conduction-band bottom.", "Counting from the valence-band top, the study from r²SCAN's energies, in the same gap, has (+4/+3) at 2.30 eV; (+3/0) at 2.67 eV; (0/−1) at 2.73 eV; (−1/−2) at 3.49 eV.", "At a charge of −2, it has 1 Si at 1.76 Å and 2 La at 2.54 Å, where O had 1 Si at 1.65 Å and 2 La at 2.66 Å. At a charge of −1, with one unpaired electron and 68% of the atoms' spin on one C, it has 1 Si at 1.81 Å and 2 La at 2.59 Å, where O had 1 Si at 1.65 Å and 2 La at 2.66 Å. At a charge of +2, it has 2 O at 1.46 Å, where O had 1 Si at 1.65 Å (of which 1 Si is now 1.86 Å away), and lies 0.7 Å off the site, and 2 O atoms have moved 1.5 Å towards the defect's site. At a charge of +3, with one unpaired electron and 72% of the atoms' spin on one C and two O, it has 2 O at 1.36 Å, where O had 1 Si at 1.65 Å (of which 1 Si is now 1.89 Å away), and lies 0.9 Å off the site, and 2 O atoms have moved 1.5 Å towards the defect's site. At a charge of +4, it has 2 O at 1.28 Å, where O had 1 Si at 1.65 Å (of which 1 Si is now 1.91 Å away), and lies 1.0 Å off the site, and 2 O atoms have moved 1.6 Å towards the defect's site.", "Much of the conduction-band bottom lies on La, whose 4f levels r²SCAN misplaces, so the defect's levels are less sure than usual.", "No charge more positive than +4 was calculated, though it may reach one, so a level may be missing. Only the nearest neighbours are listed, so longer bonds may be left out.", "HSE06 often makes so wide a gap too narrow, by a few tenths of an eV or, in the widest, by over 2 eV, so levels may lie further from one edge or both than is given, and one just inside the true gap may be missed."], "on_the_method": {"known_error": "Only two deep acceptors' levels were checked, which were 0.06 and 0.13 eV deeper than measured."}}, "run_times": {"this_property": ["Our DFT code, r²SCAN single point (52 atoms, 12 k-points): 14 s on 4 vCPUs (AMD EPYC).", "Our DFT code, HSE06 single point with band energies (52 atoms, 8 k-points, bands at 2 k-points): 5.4 min on 32 vCPUs (AMD EPYC).", "Our DFT code, r²SCAN single point with band energies (52 atoms, 30 k-points, bands at 4 k-points): 11 s on 16 vCPUs (AMD EPYC).", "Our DFT code, r²SCAN DFPT Γ-point phonons, permittivity and Born charges with their ground state (52 atoms, 12 k-points, further k-points of its own for the field's response): 3.9 min on 16 vCPUs (Intel Xeon).", "pydefect, finite-size charge corrections, 33 runs: 2 to 7 s each on 4 vCPUs, summing to 1.7 min.", "Its runs, timed or not, include those on the perfect crystal, and the semilocal search for the defect's structures."]}}